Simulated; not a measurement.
{"formula": "SrNiAs", "space_group": "P-6m2", "property": "plasma frequency and Fermi velocity", "method": {"name": "r²SCAN", "program": "The DFT code and BoltzTraP2 26.3.1", "known_error": "In our tests on 28 metals, its plasma frequencies missed the measured ones by 13% in the median and were mostly too high, most of all in the magnets Fe and FeSn, at 1.7 and 2.6 times the measured."}, "notes": ["BoltzTraP2 interpolated the bands from 240 irreducible k-points. The sums over the Fermi surface are at 300 K, without spin–orbit coupling. The plasma frequency is Drude's, unscreened. All electrons are taken to have one mean free path λ, which isn't calculated. Correlations that make electrons heavier are left out."], "structure": {"cell": {"a": 4.056, "c": 4.535}, "sites": [["Sr", "1a", 0, 0, 0], ["Ni", "1d", "1/3", "2/3", 0.5], ["As", "1f", "2/3", "1/3", 0.5]], "relaxed_in": "r²SCAN", "starting_structure": "a calculated one from the Alexandria database"}, "values": {"plasma_frequency_eV": 4.29, "rms_fermi_velocity_1e5_m_per_s": 5.01, "resistivity_times_mean_free_path_1e-16_ohm_m2": 14.8, "lowest_plasma_frequency_eV": 1.37, "highest_plasma_frequency_eV": 5.17, "resistivity_times_mean_free_path_along_best_axis_1e-16_ohm_m2": 10.7, "resistivity_times_mean_free_path_along_worst_axis_1e-16_ohm_m2": 67.6}, "ground_state": {"method": "r²SCAN", "program": "dft", "energy_above_hull_meV_per_atom": 11, "magnetic_order": "none"}, "notes_on_the_results": {"notes": ["The plasma frequency is 5.17 eV in the ab plane and 1.37 along c, with a root mean square of 4.29. On their own k-mesh, these sums have 0.61 states per eV and atom at the Fermi level.", "The resistivity times λ is 10.7 × 10⁻¹⁶ Ω m² in the ab plane and 67.6 along c, with a harmonic mean of 14.8."]}, "run_times": {"this_property": ["r²SCAN single point with band energies, 3 runs (3 atoms, 900 k-points): from 9 s (bands at 240 k-points) to 16 s (bands at 320 k-points) on 4 vCPUs (AMD EPYC), summing to 39 s.", "BoltzTraP2, band interpolation and Boltzmann transport, 2 runs (3 atoms, 2 bands): 4 s (114 irreducible k-points) and 5 s (240 irreducible k-points) on 4 vCPUs (AMD EPYC).", "Together these used 3.2 vCPU-minutes."]}}